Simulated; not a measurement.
{"material": "amorphous Ga₀.₆Zn₀.₄O₁.₃ on Si", "family": "amorphous insulators on silicon, germanium and other cubic channels", "design": {"channel": "Si", "host": "Ga", "guest": "Zn", "share": 0.4, "nitrogen": 0}, "what": "one cell of amorphous Ga₀.₆Zn₀.₄O₁.₃", "formula": "Ga34Zn23O74", "method": "Quenched from the melt with the learned potential PET-MAD, which also gave the vibrations, and relaxed with its cell in r²SCAN (our DFT code). The gap with vibrations is from one snapshot, so its difference from the gap at rest is noisy. A gap is at Γ. It passes over one filled level for every 20 anions, and up to as many empty ones that are spread over fewer than ten atoms. The optical permittivity is from r²SCAN in VASP.", "check_against_measurements": {"summary": "This method failed its check, against internal photoemission from one group on 12 channels and photoemission from seven groups on silicon. Between channels, a change in the insulator's conduction edge over the channel's valence edge was 0.68 eV off (root mean square), where 0.5 was allowed and predicting no change gives 0.70. A change of insulator was 0.69 eV off for electrons, against 0.64, and 0.87 for holes, against 0.92. Without silica, both were about twice as far off as predicting no change. Against internal photoemission, the conduction edges of insulators other than silica lay 0.5 eV too low on silicon, on average, and 0.5 eV too high on germanium. Barriers for holes were 0.7 eV too high on average, and Al₂O₃'s and HfO₂'s on silicon 0.9 to 2.3 eV too high. Nine of the alloy channels weren't compared, SiGe among them. The channel's gap, which the barrier for electrons subtracts, is unchecked, as are the density, the permittivity and the bonds.", "properties": {}}, "caveats": ["By our own rule, a cell is partly crystallised if its cations' strongest Bragg peak is over half a perfect crystal's. Glassy ones have 0.15 to 0.4 of it, and some lie between.", "The hybrid's gaps of these glasses can miss those of real films by about 2 eV either way. Silica's is 9.9 eV against a measured 8.9 (Afanas'ev and Stesmans, 2000)."], "quench_ps": 15.6, "partly_crystallised": false, "density_g_cm3": 5.195, "optical_permittivity_zz": 3.666, "gap_ev": {"r2scan": 2.099, "hse06": 3.306, "dielectric_dependent_pbe0": 4.262, "dielectric_dependent_pbe0_with_vibrations": 4.05}, "cations": {"Ga": {"anions_around": 4.324, "median_bond_angstrom": 1.871}, "Zn": {"anions_around": 3.957, "median_bond_angstrom": 1.98}}, "largest_force_left_ev_angstrom": 0.024, "structure_from_learned_potential": {"lattice_angstrom": [[11.808, 0.0, 0.0], [0.0, 11.808, 0.0], [0.0, 0.0, 11.808]], "sites_fractional": [["O", 0.2456, 0.8124, 0.6282], ["O", 0.7564, 0.0181, 0.2781], ["Ga", 0.852, 0.4804, 0.1542], ["O", 0.7639, 0.2588, 0.2603], ["O", 0.7883, 0.8086, 0.8678], ["Ga", 0.4307, 0.6393, 0.4394], ["O", 0.0703, 0.4992, 0.429], ["Zn", 0.1126, 0.159, 0.4122], ["O", 0.3095, 0.8911, 0.3598], ["Ga", 0.0479, 0.8036, 0.2873], ["O", 0.4149, 0.0163, 0.985], ["Ga", 0.1214, 0.3349, 0.6413], ["O", 0.1836, 0.0539, 0.6798], ["Ga", 0.689, 0.2993, 0.6972], ["O", 0.6364, 0.5595, 0.9032], ["Ga", 0.6157, 0.5671, 0.2651], ["O", 0.3104, 0.8581, 0.108], ["Zn", 0.6467, 0.3068, 0.1413], ["Ga", 0.1333, 0.7305, 0.7515], ["O", 0.5057, 0.0301, 0.4779], ["Ga", 0.2724, 0.9328, 0.729], ["Ga", 0.1244, 0.2253, 0.8991], ["Ga", 0.5704, 0.5558, 0.7572], ["Ga", 0.9746, 0.7724, 0.5561], ["O", 0.451, 0.4364, 0.7456], ["O", 0.6308, 0.5749, 0.432], ["Ga", 0.3541, 0.6278, 0.9053], ["O", 0.8629, 0.3721, 0.4709], ["O", 0.8363, 0.2681, 0.6722], ["Zn", 0.8211, 0.7405, 0.1526], ["Ga", 0.3739, 0.1656, 0.9898], ["O", 0.65, 0.6683, 0.6558], ["O", 0.4716, 0.6725, 0.8046], ["O", 0.0843, 0.8165, 0.4421], ["O", 0.323, 0.0706, 0.2217], ["O", 0.4391, 0.4998, 0.5131], ["O", 0.7588, 0.3982, 0.0649], ["O", 0.9885, 0.4206, 0.1931], ["Ga", 0.8834, 0.0882, 0.8543], ["Ga", 0.8574, 0.1336, 0.274], ["Zn", 0.1658, 0.4225, 0.3141], ["Zn", 0.9433, 0.5946, 0.9205], ["O", 0.8686, 0.6431, 0.5274], ["Zn", 0.8044, 0.8881, 0.3638], ["Zn", 0.6941, 0.7923, 0.7445], ["Zn", 0.5733, 0.7971, 0.2884], ["Ga", 0.5944, 0.1645, 0.4807], ["O", 0.9697, 0.2246, 0.8572], ["O", 0.7471, 0.1268, 0.5154], ["O", 0.0558, 0.2231, 0.5615], ["O", 0.1203, 0.3188, 0.027], ["O", 0.5147, 0.9391, 0.234], ["O", 0.2276, 0.8497, 0.8479], ["Zn", 0.0358, 0.0043, 0.6702], ["Ga", 0.0342, 0.2761, 0.1524], ["Zn", 0.0702, 0.5772, 0.1585], ["O", 0.8393, 0.8869, 0.0829], ["O", 0.8862, 0.0495, 0.7008], ["O", 0.9475, 0.1377, 0.4007], ["O", 0.2704, 0.6537, 0.4444], ["Zn", 0.6152, 0.0777, 0.2212], ["O", 0.1477, 0.7062, 0.2173], ["Zn", 0.31, 0.6751, 0.1723], ["O", 0.6614, 0.6842, 0.1682], ["Zn", 0.2877, 0.2254, 0.2405], ["Ga", 0.9222, 0.3525, 0.773], ["Zn", 0.9709, 0.9872, 0.0893], ["O", 0.0849, 0.9403, 0.2114], ["Zn", 0.4782, 0.3321, 0.3069], ["Zn", 0.3795, 0.711, 0.6758], ["O", 0.6573, 0.9253, 0.661], ["O", 0.4124, 0.6674, 0.0418], ["Ga", 0.1684, 0.5717, 0.5267], ["O", 0.5619, 0.43, 0.216], ["O", 0.5688, 0.2235, 0.6381], ["O", 0.2991, 0.4828, 0.9338], ["O", 0.9148, 0.609, 0.0856], ["O", 0.3488, 0.281, 0.0938], ["O", 0.9968, 0.4344, 0.661], ["O", 0.2211, 0.5, 0.1724], ["O", 0.3405, 0.2504, 0.6271], ["Zn", 0.5785, 0.6786, 0.0168], ["O", 0.2695, 0.1066, 0.4421], ["Ga", 0.406, 0.0379, 0.3557], ["Ga", 0.2402, 0.8092, 0.4714], ["Ga", 0.4644, 0.9125, 0.0861], ["Ga", 0.8934, 0.2211, 0.5269], ["O", 0.0745, 0.6532, 0.6166], ["O", 0.0408, 0.7054, 0.8785], ["O", 0.8994, 0.7734, 0.2915], ["O", 0.4506, 0.7592, 0.5379], ["O", 0.0181, 0.8427, 0.6979], ["Ga", 0.2573, 0.4027, 0.0562], ["Ga", 0.7136, 0.685, 0.5108], ["O", 0.6226, 0.3335, 0.4427], ["Ga", 0.4518, 0.2792, 0.7345], ["O", 0.6622, 0.4514, 0.6627], ["O", 0.9475, 0.1474, 0.1435], ["Ga", 0.5863, 0.4591, 0.5281], ["O", 0.1717, 0.324, 0.7877], ["O", 0.8698, 0.4658, 0.8632], ["O", 0.4671, 0.6596, 0.2893], ["Ga", 0.2401, 0.9381, 0.2229], ["Zn", 0.9504, 0.8424, 0.8607], ["O", 0.9867, 0.992, 0.9216], ["O", 0.8678, 0.8884, 0.5202], ["Ga", 0.7546, 0.3731, 0.3607], ["O", 0.5888, 0.8492, 0.0105], ["O", 0.13, 0.2592, 0.2762], ["Zn", 0.6178, 0.166, 0.9298], ["O", 0.3222, 0.3513, 0.3513], ["O", 0.6726, 0.8018, 0.4169], ["O", 0.6891, 0.3013, 0.853], ["Zn", 0.5172, 0.9057, 0.5804], ["O", 0.4652, 0.2114, 0.8708], ["Ga", 0.726, 0.4362, 0.9216], ["Zn", 0.3406, 0.3659, 0.5099], ["O", 0.2259, 0.4459, 0.6008], ["Zn", 0.2565, 0.9509, 0.9691], ["O", 0.2585, 0.6298, 0.7718], ["Ga", 0.7796, 0.9929, 0.5982], ["O", 0.7413, 0.0567, 0.9125], ["O", 0.3984, 0.998, 0.6707], ["Ga", 0.7306, 0.9095, 0.9749], ["Ga", 0.3098, 0.1026, 0.5906], ["O", 0.5166, 0.1733, 0.332], ["O", 0.7721, 0.5079, 0.2839], ["O", 0.2241, 0.117, 0.9439], ["Zn", 0.2826, 0.4559, 0.7699], ["O", 0.5854, 0.1695, 0.0893], ["Ga", 0.9401, 0.5, 0.5237]]}, "structure_after_r2scan": {"lattice_angstrom": [[11.74, -0.023, -0.198], [-0.023, 11.527, 0.046], [-0.198, 0.046, 11.95]], "sites_fractional": [["O", 0.2419, 0.8047, 0.6284], ["O", 0.7484, 0.0243, 0.2714], ["Ga", 0.8426, 0.4845, 0.1519], ["O", 0.7579, 0.2674, 0.2559], ["O", 0.8121, 0.7875, 0.8695], ["Ga", 0.428, 0.6337, 0.4333], ["O", 0.0639, 0.4939, 0.4217], ["Zn", 0.1087, 0.1613, 0.4109], ["O", 0.311, 0.8946, 0.3623], ["Ga", 0.0414, 0.8116, 0.2921], ["O", 0.4162, 0.001, 0.9842], ["Ga", 0.1284, 0.3251, 0.6489], ["O", 0.196, 0.0404, 0.7032], ["Ga", 0.6931, 0.2952, 0.6978], ["O", 0.6404, 0.56, 0.8971], ["Ga", 0.6104, 0.5681, 0.2622], ["O", 0.2883, 0.8538, 0.1111], ["Zn", 0.6346, 0.3072, 0.1373], ["Ga", 0.1199, 0.7041, 0.7343], ["O", 0.4981, 0.0331, 0.4881], ["Ga", 0.2854, 0.9104, 0.7405], ["Ga", 0.135, 0.2288, 0.9098], ["Ga", 0.5635, 0.5554, 0.7566], ["Ga", 0.9718, 0.778, 0.546], ["O", 0.4513, 0.4322, 0.7554], ["O", 0.625, 0.5769, 0.4291], ["Ga", 0.3426, 0.6725, 0.8978], ["O", 0.859, 0.3787, 0.4791], ["O", 0.8409, 0.2664, 0.6769], ["Zn", 0.8146, 0.7443, 0.1631], ["Ga", 0.397, 0.1594, 0.0042], ["O", 0.6406, 0.6698, 0.6538], ["O", 0.4664, 0.6784, 0.7981], ["O", 0.0864, 0.8231, 0.4438], ["O", 0.3212, 0.0764, 0.2299], ["O", 0.4392, 0.4982, 0.5204], ["O", 0.7484, 0.399, 0.0624], ["O", 0.9847, 0.4283, 0.1868], ["Ga", 0.8947, 0.0907, 0.8574], ["Ga", 0.8523, 0.1405, 0.2666], ["Zn", 0.1672, 0.4288, 0.311], ["Zn", 0.905, 0.6288, 0.9165], ["O", 0.8601, 0.6493, 0.529], ["Zn", 0.7967, 0.8988, 0.366], ["Zn", 0.6994, 0.7829, 0.7539], ["Zn", 0.5674, 0.7979, 0.2906], ["Ga", 0.5951, 0.1634, 0.4812], ["O", 0.9788, 0.2296, 0.863], ["O", 0.7485, 0.1271, 0.5199], ["O", 0.0555, 0.2056, 0.5741], ["O", 0.126, 0.3309, 0.0304], ["O", 0.5171, 0.9207, 0.202], ["O", 0.2627, 0.8244, 0.8659], ["Zn", 0.0443, 0.0107, 0.6654], ["Ga", 0.0341, 0.283, 0.1478], ["Zn", 0.0614, 0.5823, 0.1546], ["O", 0.8478, 0.8868, 0.0855], ["O", 0.8944, 0.0414, 0.7101], ["O", 0.9428, 0.153, 0.3954], ["O", 0.2669, 0.65, 0.4377], ["Zn", 0.5969, 0.0678, 0.2119], ["O", 0.1336, 0.7109, 0.2214], ["Zn", 0.3024, 0.6832, 0.1731], ["O", 0.6558, 0.6855, 0.1664], ["Zn", 0.2846, 0.2355, 0.2276], ["Ga", 0.9271, 0.3588, 0.776], ["Zn", 0.9775, 0.9909, 0.0931], ["O", 0.0814, 0.9536, 0.2235], ["Zn", 0.4795, 0.3318, 0.3106], ["Zn", 0.3763, 0.6953, 0.662], ["O", 0.6656, 0.9184, 0.6659], ["O", 0.4242, 0.7095, 0.0342], ["Ga", 0.1707, 0.5612, 0.5168], ["O", 0.5525, 0.4307, 0.2115], ["O", 0.5688, 0.2228, 0.6367], ["O", 0.3027, 0.5186, 0.9455], ["O", 0.8999, 0.6172, 0.082], ["O", 0.3558, 0.2913, 0.091], ["O", 0.0046, 0.4293, 0.663], ["O", 0.2256, 0.5132, 0.1739], ["O", 0.3398, 0.2428, 0.633], ["Zn", 0.5893, 0.6715, 0.0077], ["O", 0.2614, 0.1037, 0.4577], ["Ga", 0.3898, 0.0499, 0.372], ["Ga", 0.2449, 0.8092, 0.4728], ["Ga", 0.4661, 0.8734, 0.0614], ["Ga", 0.8938, 0.2238, 0.5295], ["O", 0.0643, 0.6392, 0.5967], ["O", 0.0437, 0.6933, 0.8671], ["O", 0.8923, 0.7789, 0.3024], ["O", 0.4416, 0.7589, 0.5293], ["O", 0.0238, 0.8376, 0.69], ["Ga", 0.2654, 0.4199, 0.0567], ["Ga", 0.7054, 0.69, 0.5131], ["O", 0.6217, 0.3338, 0.4403], ["Ga", 0.4554, 0.273, 0.7376], ["O", 0.6606, 0.4503, 0.666], ["O", 0.9412, 0.1551, 0.1386], ["Ga", 0.589, 0.4588, 0.5292], ["O", 0.1848, 0.322, 0.7948], ["O", 0.8678, 0.4727, 0.8601], ["O", 0.459, 0.6574, 0.2853], ["Ga", 0.2385, 0.9406, 0.2244], ["Zn", 0.9742, 0.8467, 0.8529], ["O", 0.0002, 0.9917, 0.9279], ["O", 0.8723, 0.9026, 0.5165], ["Ga", 0.7554, 0.3767, 0.3622], ["O", 0.6045, 0.8406, 0.9803], ["O", 0.1297, 0.2614, 0.2734], ["Zn", 0.6228, 0.1531, 0.9254], ["O", 0.3242, 0.3518, 0.3526], ["O", 0.6637, 0.8122, 0.4221], ["O", 0.6912, 0.2928, 0.8515], ["Zn", 0.5231, 0.8985, 0.5827], ["O", 0.4675, 0.1994, 0.8703], ["Ga", 0.7288, 0.4314, 0.9164], ["Zn", 0.3425, 0.3555, 0.5111], ["O", 0.2258, 0.4346, 0.5927], ["Zn", 0.2522, 0.9521, 0.9747], ["O", 0.2538, 0.62, 0.7548], ["Ga", 0.7839, 0.9931, 0.6054], ["O", 0.7531, 0.0515, 0.9104], ["O", 0.4064, 0.9804, 0.6774], ["Ga", 0.7471, 0.8995, 0.9689], ["Ga", 0.312, 0.0899, 0.6052], ["O", 0.5154, 0.1672, 0.3316], ["O", 0.7689, 0.5124, 0.2822], ["O", 0.2304, 0.1188, 0.9655], ["Zn", 0.2898, 0.4572, 0.7899], ["O", 0.5662, 0.1685, 0.0791], ["Ga", 0.9457, 0.5086, 0.5293]]}, "run_times": ["r²SCAN and HSE06 on the channel's crystal in our DFT code (8 atoms): 26 s on 16 vCPUs (Intel Xeon).", "melt, quench and vibrations of the glass with PET-MAD, 6 runs (131 atoms): 2,308 to 2,856 s each on 4 vCPUs (AMD EPYC).", "r²SCAN relaxation of the glass in our DFT code, 6 runs (131 atoms): 234 to 1,365 s each on 16 vCPUs (AMD EPYC, Intel Xeon).", "levels of the glass in our DFT code, once with HSE06 and twice with dielectric-dependent PBE0, 6 runs (131 atoms): 646 to 1,236 s each on 16 vCPUs (Intel Xeon).", "melt and quench of the insulator on the channel with PET-MAD, 10 runs (242 atoms): 723 to 1,331 s each on 16 vCPUs (AMD EPYC, Intel Xeon).", "r²SCAN relaxation of the stack in our DFT code, 10 runs (242 atoms): 180 to 331 s each on 16 vCPUs (AMD EPYC, Intel Xeon)."]}